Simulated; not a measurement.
{"formula": "BaAlTaO5", "space_group": "C2/c", "property": "Seebeck coefficient against doping and temperature", "of": {"carriers": "holes"}, "method": {"name": "Boltzmann equation at a constant relaxation time, on r²SCAN's bands with spin–orbit coupling", "program": "The DFT code and BoltzTraP2 26.3.1", "known_error": "In our only tests with gaps over 1 eV in r²SCAN, on three oxides and TiCoSb, whose gaps reach 2.2 eV, it fell short of all 14 measured coefficients, typically by a third."}, "notes": ["BoltzTraP2 interpolated the bands from 576 k-points that symmetry leaves distinct, and misses further points near the edges by about 1 meV.", "Each mass is that of one parabolic band with as many holes and the same conductivity or Seebeck coefficient.", "The values without an axis are for grains of all orientations side by side. In so low a symmetry the axes are the conductivity's principal ones, which are found anew at each doping and temperature.", "While one sign of carrier conducts, the coefficient depends on how the relaxation time changes with energy, and not on its length. The second set of values has scattering in proportion to the density of states, which in doped crystals missed measurements by more, nearly always falling short, and sometimes had the wrong sign.", "Doping only moves the Fermi level in the static crystal's bands, which is crude at 10²¹ per cm³. Phonon drag and polarons are left out, and whether the crystal can be so doped or so heated isn't calculated.", "The remaining notes are on the crystal's structure and ground state.", "In a wide-gap oxide of Ti, V, Nb, Ta, Mo or W, the gap in r²SCAN is typically 0 to 15% below the measured edge of absorption, by our tests."], "caution": "Some of these results are doubtful; see the notes after them.", "structure": {"cell": {"a": 7.047, "b": 9.353, "c": 7.521, "beta": 114.51}, "sites": [["Ba", "4e", 0, 0.3323, 0.25], ["Al", "4e", 0, 0.6897, 0.25], ["Ta", "4a", 0, 0, 0], ["O", "4e", 0, 0.056, 0.25], ["O", "8f", 0.0854, 0.1986, 0.6051], ["O", "8f", 0.2043, 0.4282, 0.8985]], "relaxed_in": "r²SCAN", "starting_structure": "a calculated one from the Alexandria database"}, "values": {"net_doping_per_cm3": [1e+18, 1e+19, 1e+20, 1e+21], "seebeck_coefficient_microvolt_per_K": {"300 K": [708, 510, 315, 137], "600 K": [784, 585, 387, 192], "900 K": [820, 622, 424, 226]}, "seebeck_coefficient_with_scattering_by_density_of_states_microvolt_per_K": {"300 K": [620, 423, 233, 84], "600 K": [727, 529, 332, 147], "900 K": [778, 579, 382, 188]}, "seebeck_coefficient_by_axis_microvolt_per_K": {"best conducting": {"300 K": [719, 521, 326, 143], "600 K": [788, 589, 391, 194], "900 K": [819, 621, 422, 224]}, "second": {"300 K": [684, 486, 292, 119], "600 K": [767, 569, 371, 179], "900 K": [830, 632, 434, 240]}, "third": {"300 K": [683, 485, 291, 124], "600 K": [780, 581, 384, 195], "900 K": [816, 618, 420, 226]}}, "conductivity_over_relaxation_time_1e18_per_ohm_m_s": {"300 K": [0.013, 0.13, 1.3, 12], "600 K": [0.0096, 0.096, 0.96, 8.8], "900 K": [0.0073, 0.073, 0.73, 6.8]}, "conductivity_over_relaxation_time_by_axis_1e18_per_ohm_m_s": {"best conducting": {"300 K": [0.026, 0.26, 2.6, 25], "600 K": [0.021, 0.21, 2.1, 19], "900 K": [0.016, 0.16, 1.6, 15]}, "second": {"300 K": [0.0064, 0.064, 0.62, 5.0], "600 K": [0.0041, 0.041, 0.4, 3.5], "900 K": [0.003, 0.03, 0.3, 2.8]}, "third": {"300 K": [0.0058, 0.058, 0.56, 4.5], "600 K": [0.0039, 0.039, 0.38, 3.4], "900 K": [0.003, 0.03, 0.29, 2.7]}}, "fermi_level_below_the_valence_band_top_eV": {"300 K": [-0.14, -0.08, -0.02, 0.06], "600 K": [-0.35, -0.23, -0.11, 0.02], "900 K": [-0.59, -0.41, -0.23, -0.04]}, "conductivity_mass_in_electron_masses": {"300 K": [2.2, 2.2, 2.3, 2.4], "600 K": [2.9, 2.9, 3.0, 3.2], "900 K": [3.8, 3.9, 3.9, 4.2]}, "seebeck_mass_in_electron_masses": {"300 K": [5.3, 5.3, 5.3, 5.4], "600 K": [4.7, 4.7, 4.7, 4.5], "900 K": [4.2, 4.2, 4.2, 4.0]}, "highest_power_factor_over_relaxation_time_1e10_W_per_m_K2_s": {"300 K": 22, "600 K": 32, "900 K": 35}, "doping_at_that_power_factor_per_cm3": {"300 K": 8e+20, "600 K": 1e+21, "900 K": 1e+21}, "seebeck_coefficient_at_that_power_factor_microvolt_per_K": {"300 K": 157, "600 K": 192, "900 K": 226}, "gap_of_these_bands_eV": 4.12}, "ground_state": {"method": "r²SCAN", "program": "dft", "energy_above_hull_meV_per_atom": 39, "magnetic_order": "none"}, "notes_on_the_results": {"notes": ["The bands have a gap of 4.12 eV, against a gap of 4.19 eV without spin–orbit coupling.", "Within 0.3 eV of their top, the valence bands have maxima at a point near k = (0.47, 0, −0.13) (2 valleys), at the zone-boundary point k = (0, 1, 0) (one valley, 0.03 eV lower), at a point near k = (0.49, 0.1, −0.45) (2 valleys, 0.20 eV lower) and at a point near k = (0.11, 0.28, −0.03) (4 valleys, 0.27 eV lower). Here k is in the reciprocal axes of the conventional cell. Valleys with a barrier of under 15 meV between them count as one.", "The highest power factor is sought among the dopings of 10¹⁷ to 10²¹ per cm³ that give the coefficient the carriers' own sign, and leave the Fermi level within 0.5 eV of the gap. At 600 and 900 K it is still rising at one of those limits."]}, "run_times": {"this_property": ["r²SCAN+SOC single point with band energies, 3 runs (16 atoms, 45 k-points): from 19 s (bands at 55 k-points) to 61 s (bands at 295 k-points) on 16 vCPUs (AMD EPYC), summing to 2.3 min.", "BoltzTraP2, band interpolation and Boltzmann transport (16 atoms, 15 bands, 576 irreducible k-points): 9 s on 4 vCPUs (AMD EPYC).", "BoltzTraP2, band interpolation and search for valleys (16 atoms, 15 bands, 576 irreducible k-points): 5 s on 4 vCPUs (AMD EPYC).", "Together these used 38 vCPU-minutes."]}}